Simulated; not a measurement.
{"formula": "Sr2ZrWO6", "space_group": "P-1", "property": "altermagnetism and spin splitting", "method": {"name": "r²SCAN+U (U = 3 eV on W)", "program": "dft", "known_error": "Its classing of a given order agreed with a second analysis for all 137 antiferromagnets in our tests, so it is as sure as the calculated order and structure."}, "notes": ["The values leave out spin–orbit coupling.", "The remaining notes are on the crystal's structure and ground state.", "The gap in r²SCAN+U may be too narrow, but a U on Mo or W can also open a gap in a crystal that is really a metal.", "The magnetic orders were compared without spin–orbit coupling, which is strong on W, and can change which is lowest.", "r²SCAN+U can choose the wrong magnetic order, or give one to a crystal that really has none."], "caution": "The crystal's structure or ground state is in some doubt; see the notes after the results.", "values": {"is_altermagnet": false, "largest_spin_moment_within_a_sphere_μB": 0.89}, "structure": {"cell": {"a": 5.68, "b": 5.681, "c": 5.748, "alpha": 119.2, "beta": 119.33, "gamma": 89.87}, "sites": [["Sr", "2i", 0.246, 0.7433, 0.4983], ["Zr", "1a", 0, 0, 0], ["W", "1e", 0.5, 0.5, 0], ["O", "2i", 0.2035, 0.304, 0.9978], ["O", "2i", 0.2258, 0.2708, 0.4983], ["O", "2i", 0.3234, 0.8132, 0.0381]], "relaxed_in": "r²SCAN+U (U = 3 eV on W)", "starting_structure": "a calculated one from the Alexandria database"}, "ground_state": {"method": "r²SCAN+U", "program": "dft", "energy_above_hull_meV_per_atom": 48, "magnetic_order": "antiferromagnetic"}, "notes_on_the_results": {"notes": ["In the calculated order, spins are parallel out to 5.68 Å, and opposed in all of the W–W pairs at 5.75 Å and in all at 5.78 Å. The real crystal's pattern can be another.", "It isn't an altermagnet, since a translation takes one spin's atoms to the other's, which makes the two spins' bands the same at every k-point. None of the orders that were searched is one.", "The remaining notes are on the crystal's structure and ground state.", "The lowest calculated mixture of competing phases rests on the fitted energy of W, with which that metal's compounds are usually off by 0.1 eV for each of its atoms, and seldom by over 0.3. Alloys and other metal-rich compounds of W are left out in r²SCAN+U, and one of them might lower the mixture."]}}